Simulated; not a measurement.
{"formula": "LaVI5O16", "space_group": "P2_1/c", "property": "relaxed structure and ground state", "method": {"name": "r²SCAN+rVV10", "program": "dft", "spin_orbit_shift_from": {"band gap": "r²SCAN+rVV10+SOC", "formation energy": "r²SCAN+rVV10+SOC"}, "in_general": "The crystal is relaxed with density functional theory in a plane-wave PAW code, using r²SCAN+rVV10, with spin. That is r²SCAN, a meta-GGA functional, with the nonlocal rVV10 term for dispersion forces. DFT starts from a learned potential's guess (PET-MAD or PET-OMat) where that lies near the starting structure, and from the starting structure too where the guess goes far. A few collinear magnetic orders are tried wherever a moment survives, and the relaxation keeps the starting symmetry unless such an order lowers it. All this is at 0 K, for perfectly ordered crystals, without zero-point energy, spin–orbit coupling or a Hubbard U."}, "caution": "Some of these results are doubtful; see the notes after them.", "structure": {"cell": {"a": 7.422, "b": 17.956, "c": 12.55, "beta": 124.21}, "sites": [["La", "4e", 0.0178, 0.2342, 0.2613], ["V", "4e", 0.4967, 0.5014, 0.768], ["I", "4e", 0.0187, 0.5037, 0.2403], ["I", "4e", 0.1217, 0.6306, 0.5485], ["I", "4e", 0.3248, 0.3239, 0.1027], ["I", "4e", 0.3379, 0.6624, 0.0657], ["I", "4e", 0.4677, 0.1227, 0.0653], ["O", "4e", 0.0032, 0.0934, 0.2028], ["O", "4e", 0.0524, 0.1769, 0.4547], ["O", "4e", 0.0956, 0.0542, 0.877], ["O", "4e", 0.1647, 0.6576, 0.8921], ["O", "4e", 0.2114, 0.6983, 0.4784], ["O", "4e", 0.2169, 0.6824, 0.6938], ["O", "4e", 0.2597, 0.1955, 0.979], ["O", "4e", 0.2789, 0.2252, 0.7111], ["O", "4e", 0.2878, 0.0794, 0.6359], ["O", "4e", 0.3111, 0.5216, 0.301], ["O", "4e", 0.3089, 0.5621, 0.0846], ["O", "4e", 0.3163, 0.5168, 0.8022], ["O", "4e", 0.3513, 0.088, 0.1525], ["O", "4e", 0.3418, 0.6848, 0.3071], ["O", "4e", 0.3538, 0.5683, 0.6091], ["O", "4e", 0.3985, 0.1638, 0.413]], "relaxed_in": "r²SCAN+rVV10", "starting_structure": "a measured one from the Crystallography Open Database", "before_relaxation": {"space_group": "P2_1/c", "cell": {"a": 7.562, "b": 18.102, "c": 12.624, "beta": 124.26}, "sites": [["La", "4e", 0.0119, 0.2338, 0.2602], ["V", "4e", 0.4961, 0.5013, 0.7682], ["I", "4e", 0.0297, 0.5051, 0.2408], ["I", "4e", 0.1288, 0.6293, 0.5518], ["I", "4e", 0.3129, 0.3264, 0.1024], ["I", "4e", 0.3457, 0.6629, 0.0658], ["I", "4e", 0.4579, 0.1247, 0.0631], ["O", "4e", 0.0091, 0.0928, 0.2105], ["O", "4e", 0.0487, 0.1763, 0.4525], ["O", "4e", 0.0943, 0.0515, 0.8741], ["O", "4e", 0.1725, 0.6612, 0.8931], ["O", "4e", 0.2021, 0.6964, 0.4763], ["O", "4e", 0.2177, 0.6822, 0.6935], ["O", "4e", 0.25, 0.1943, 0.9741], ["O", "4e", 0.267, 0.2214, 0.7094], ["O", "4e", 0.2819, 0.0786, 0.6346], ["O", "4e", 0.3116, 0.5223, 0.3], ["O", "4e", 0.318, 0.5646, 0.0859], ["O", "4e", 0.3306, 0.5186, 0.8061], ["O", "4e", 0.3479, 0.0881, 0.1507], ["O", "4e", 0.3518, 0.6863, 0.3128], ["O", "4e", 0.359, 0.57, 0.6107], ["O", "4e", 0.3959, 0.1667, 0.412]]}}, "values": {"volume_Å3_per_atom": 15.04, "density_g_per_cm3": 5.19, "formation_energy_eV_per_atom": -1.092, "cohesive_energy_eV_per_atom": 3.79, "band_gap_eV": 1.45, "least_direct_gap_eV": 1.45, "formation_energy_with_spin_orbit_eV_per_atom": -1.078, "band_gap_with_spin_orbit_eV": 1.43, "magnetic_order": "ferromagnetic", "net_spin_moment_μB_per_formula_unit": 1.0, "largest_atomic_spin_moment_μB": 0.7}, "measured": ["The calculation began from the structure of COD 7026263 (Sun et al., Dalton Transactions, 2010, doi:10.1039/c0dt00305k)."], "notes_on_the_results": {"notes": ["Relaxed LaVI₅O₁₆: space group P2_1/c, 92 atoms in the primitive cell, 15.04 Å³ per atom, 5.19 g/cm³", "Neighbours: La has 9 O at 2.46 to 2.68 Å. V has 6 O (1 at 1.64 and 5 at 1.95 to 2.08 Å) [VO₆ octahedron, uneven bonds, angles 76 to 103°]. I1 has 4 O (3 at 1.80 to 1.88 and 1 at 2.26 Å) [IO₃ trigonal pyramid]. I2, I3 and I4 have 3 O at 1.80 to 1.84 Å [IO₃ trigonal pyramid]. I5 has 4 O (1 at 1.81, 2 at 1.84 and 1 at 2.39 Å) [IO₃ trigonal pyramid]. O1, O2, O4, O5, O6, O7, O8, O14 and O16 have 1 I at 1.80 to 1.84 Å and 1 La at 2.46 to 2.68 Å. O3 has 1 I at 1.80 Å. O9, O11, O13 and O15 have 1 I at 1.82 to 1.84 Å and 1 V at 1.95 to 2.04 Å (I–O–V 117 to 130°). O10 has 2 I at 1.88 and 2.39 Å and 1 V at 2.08 Å. O12 has 1 V at 1.64 Å and 1 I at 2.26 Å (V–O–I 149°).", "DFT ends in this structure both from the starting structure and from a learned potential's guess.", "Formation energy: −1.092 eV per atom, from double hcp La (space group P6_3/mmc), bcc V (space group Im-3m), solid I₂ (space group Cmce) and O₂ molecules.", "Magnetism: undecided, since a doubled cell would be over our limit of 160 atoms, and so no order that alternates from cell to cell was tried. The results here are for the lowest order that was found without doubling the cell, which is ferromagnetic, with a net moment of 1.00 μB per formula unit (μ₀M = 0.034 T). There too, the lowest states are too close to rank with confidence. The moments within atomic spheres, whose radii are about 0.4 of each atom's shortest bond and so grow with it, are V 0.70, O12 −0.09 μB.", "This is the lowest state found from six collinear starts. On the structure relaxed from parallel spins, rougher runs with fewer k-points give the states these energies in meV per V, by the share of V–V pairs that are opposed: parallel, 0; none at 5.80 Å and all at 8.99 Å, 0.0; half at 5.80 Å and half at 8.99 Å, +0.1; all at 5.80 Å and none at 8.99 Å, +0.2. With the full k-points, and relaxed only where that promised a gain, the best other state lies within 0.1 meV per V of it. In the rougher runs, an opposed order at +0.2 meV per V has a gap in r²SCAN+rVV10 that is 0.05 eV wider than parallel spins'. The list leaves out further states, from +0.2 up.", "Band gap (r²SCAN+rVV10): 1.45 eV, direct, at a point near k = (0.37, 0.08, −0.62). Both edges belong to the majority spin. The valence bands are as high at the zone-boundary point k = (0.5, 0, −0.5), to within 0.01 eV. Here k is in the reciprocal axes of the conventional cell.", "Band gap in r²SCAN+rVV10, with spin–orbit coupling: 1.43 eV, against 1.45 eV without it.", "Spin moments in μB with the coupling (and without it, on the same k-mesh), started from the ground state's own along c: V 0.70 (0.70), net 1.00 (1.00) per formula unit. Orbital moments aren't counted.", "In r²SCAN+rVV10 the coupling raises the formation energy by 0.014 eV per atom, to −1.078."]}, "run_times": {"this_calculation": ["The learned potential PET-OMat, first guess at the structure, which DFT may not use (92 atoms): 17 s on 4 vCPUs (Intel Xeon).", "r²SCAN+rVV10 single point, 12 runs (92 atoms): from 46 s (6 k-points, light settings) to 9.9 min (36 k-points, spin-polarised) on 16 vCPUs (Intel Xeon), summing to 27 min.", "r²SCAN+rVV10 relaxation, 2 runs (92 atoms, 6 k-points, spin-polarised): 2.9 min (8 steps) and 3.3 min (12 steps) on 16 vCPUs (Intel Xeon).", "r²SCAN+rVV10 single point with band energies, 3 runs (92 atoms, 36 k-points, spin-polarised): from 3.4 min (bands at 27 k-points) to 6.1 min (bands at 42 k-points) on 16 vCPUs (Intel Xeon), summing to 14 min.", "r²SCAN+rVV10+SOC single point with band energies (92 atoms, 6 k-points, bands at 20 k-points): 2.0 h on 16 vCPUs (Intel Xeon).", "Together these used 44 vCPU-hours."]}}